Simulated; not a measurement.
{"material": "amorphous Ta₇₁Ti₁₅Sc₁₄ oxide", "family": "amorphous high-κ oxides", "design": {"base": "Ta", "second": "Sc", "second_percent": 14, "third": "Ti", "third_percent": 15, "fourth": null, "fourth_percent": 0, "nitrogen": 0}, "nominal_atomic_percent": {"O": 69.56, "Sc": 4.26, "Ta": 21.61, "Ti": 4.57}, "method": "The learned potential PET-MAD-S 1.6 cooled 6 melts of about 100 atoms (starting temperature 4100 to 4500 K) at 90 to 99 K/ps, with its pressure corrected to DFT's, to 45% of their starting temperature, and then to 300 K in a few ps. r²SCAN+rVV10 then relaxed each glass's atoms and volume at 0 K. Springs kept the hot anions from pairing. So fast a quench leaves more disorder than a real glass has, and the composition may really crystallise or unmix. VASP then calculated the cells in r²SCAN+rVV10 at one k-point, without spin. A cell counts as relaxed if no force is over 0.15 eV/Å. A learned potential proposes how the ions follow a strain or a field, and directions in which it slides are pinned. That can leave one cell's modulus a fifth too high. The moduli are Voigt's averages, an upper bound. Neighbours are counted within 1.32 times the cation's usual distance to its three nearest anions, and their means are over the cations. The mean bond length averages each kind of bond's median. The formation energy is from the elements' crystals and molecules, whose runs had their own cutoff and k-meshes, with no correction. The electrons' responses are plain r²SCAN's. The spectrum is of independent electrons on a finer mesh, with the empty bands raised by HSE06's shift. Tauc's line is fitted where α is 30,000 to 200,000 per cm, and no gap is given where it ends well below the cells' lowest transitions. The index is at 633 nm, from ε∞ in a finite field, with that spectrum's dispersion.", "check_against_measurements": {"summary": "Against measurements on dense films and bulk glasses of oxides and oxynitrides, this method's mean error, and its root-mean-square error in a change, were: density 1% low and 5% (45 cases); Young's modulus 18% low and 21% (29 cases); index 1% high and 3% (34 cases); dielectric constant κ 3% low and 37% (76 cases); Tauc gap 13% low and 23% (31 cases, and 1 with no value). Over amorphous materials of all sorts, they were 1% high and 2% for 50 bond lengths, and 1% high and 13% for 53 coordination numbers. No formation energy or thermal conductivity was compared.", "properties": {"density": {"bar": "met", "least_change_taken_as_resolved": "12%"}, "Young's modulus": {"bar": "missed, with an error in a change of 21% (23% among films), against a bar of 11% and 64% for predicting no change", "least_change_taken_as_resolved": "26%"}, "refractive index": {"bar": "missed, with an error in a change of 4.1% among films, against a bar of 3.5% and 19% for predicting no change", "least_change_taken_as_resolved": "7%"}, "dielectric constant κ": {"bar": "missed, with an error in a change of 37% (45% among films), against a bar of 15% and 90% for predicting no change", "least_change_taken_as_resolved": "57%"}, "Tauc gap": {"bar": "missed, with an error in a change of 23%, against a bar of 9% and 39% for predicting no change", "least_change_taken_as_resolved": "26%"}, "mean bond length": {"bar": "missed, with an error in a change of 2.7% among films, against a bar of 2% and 22% for predicting no change", "least_change_taken_as_resolved": "4%"}, "mean coordination number": {"bar": "missed, with an error in a change of 13% (15% among films), against a bar of 10% and 69% for predicting no change", "least_change_taken_as_resolved": "17%"}}}, "density_g_per_cm3": {"mean": 6.895, "standard_error": 0.136, "cells": 6}, "youngs_modulus_gpa": {"mean": 97.403, "standard_error": 8.938, "cells": 5}, "refractive_index": {"mean": 2.17, "standard_error": 0.024, "cells": 4}, "static_dielectric_constant": {"mean": 20.897, "standard_error": 1.34, "cells": 4}, "tauc_gap_ev": {"mean": 4.514, "standard_error": 0.053, "cells": 4}, "mean_coordination": {"mean": 5.732, "standard_error": 0.051, "cells": 6}, "mean_bond_length_angstrom": {"mean": 1.985, "standard_error": 0.004, "cells": 6}, "formation_energy_ev_per_atom": {"mean": -3.149, "standard_error": 0.006, "cells": 6}, "reuss_lower_bound_on_youngs_modulus_gpa": 78.06, "neighbours": {"O": {"Sc": {"number": 0.373, "median_distance_angstrom": 2.117}, "Ta": {"number": 1.804, "median_distance_angstrom": 1.974}, "Ti": {"number": 0.333, "median_distance_angstrom": 1.893}}, "Sc": {"O": {"number": 6.0, "median_distance_angstrom": 2.117}}, "Ta": {"O": {"number": 5.8, "median_distance_angstrom": 1.974}}, "Ti": {"O": {"number": 5.148, "median_distance_angstrom": 1.893}}}, "spectrum": {"note": "Near and below the gap it includes the defect states that so fast a quench leaves.", "photon_energy_ev": [3.5, 4.0, 4.5, 5.0, 5.5, 6.0, 6.5, 7.0, 7.5], "epsilon_2": [0.0, 0.0, 0.024, 0.653, 2.462, 4.391, 5.651, 5.973, 5.695]}, "notes_on_the_results": {"remarks": ["Cell 3 gave no elastic constants. They came out unstable, which this method's noise can cause.", "HSE06's highest filled and lowest empty levels at Γ, which may be a defect's, lie 4.40, 4.62, 4.64, 4.63 eV apart in the cells. It puts the six levels on each side of the gap 1.14 eV further apart, on average, than r²SCAN does.", "Tauc's line is fitted to the cells' mean r²SCAN spectrum of independent electrons, raised by that much, where α is 30,000 to 200,000 cm⁻¹. α first reaches 10,000 cm⁻¹ at 4.70 eV and 100,000 cm⁻¹ at 5.15 eV.", "The cells' own indices are 2.232, 2.176, 2.118, 2.152, and those cells' mean density is 6.994 g/cm³."]}, "run_times": ["melt and quench on the learned potential PET-MAD-S 1.6 (with VASP's single points, to correct its pressure), 6 runs (98 to 102 atoms): 6,770 to 7,524 s each on 4 vCPUs (AMD EPYC).", "r²SCAN+rVV10 relaxation in VASP, 6 runs (98 to 102 atoms): 574 to 3,068 s each on 16 vCPUs (AMD EPYC, Intel Xeon).", "r²SCAN response to a field in VASP, 4 runs (98 to 102 atoms): 1,944 to 3,205 s each on 16 vCPUs (AMD EPYC).", "r²SCAN+rVV10 force constants in VASP, 4 runs (98 to 102 atoms): 347 to 996 s each on 16 vCPUs (AMD EPYC, Intel Xeon).", "r²SCAN+rVV10 elastic constants in VASP, 5 runs (98 to 102 atoms): 1,116 to 1,763 s each on 16 vCPUs (AMD EPYC, Intel Xeon).", "HSE06 levels in VASP, 4 runs (98 to 102 atoms): 210 to 487 s each on 16 vCPUs (AMD EPYC, Intel Xeon).", "r²SCAN optical spectrum in VASP, 4 runs (98 to 102 atoms): 606 to 1,355 s each on 16 vCPUs (AMD EPYC, Intel Xeon).", "r²SCAN+rVV10 elastic constants in VASP, with no result: 2,416 s on 16 vCPUs (AMD EPYC)."]}